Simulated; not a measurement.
{"formula": "Y3Mn2Fe7", "space_group": "R-3m", "property": "electric field gradients and quadrupole couplings", "method": {"name": "r²SCAN", "program": "dft", "known_error": "In our tests on 74 crystals, none a known magnet or with a U, 83 quadrupole couplings lay typically 10% from the measured ones, but small ones can be far off, and in four salts with nearly degenerate d orbitals Fe's Mössbauer splittings were mostly 1.6 to 3 times too large."}, "notes": ["The gradients are for atoms at rest. Vzz is the tensor's principal value of largest size. A coupling is the size of eQVzz/h, for the isotope's tabulated quadrupole moment Q (Stone, IAEA, INDC(NDS)-0833, 2021). A site's number counts its element's sites in the structure's order.", "The gradients are those of the magnetic state, whose order, uneven filling of the orbitals or slight distortion can give a site a gradient or an asymmetry that the structure's symmetry forbids. Where it makes a site's atoms differ, the largest is given. An NQR line leaves out the hyperfine field of that order, which would split it.", "The remaining notes are on the crystal's structure and ground state.", "r²SCAN puts the magnetic metals Cr, Fe and Co too low in energy beside many of their compounds, so one that has been made can seem unstable, most of all where that element is among its competing phases.", "r²SCAN can give a metal moments that are too large, or that the real one lacks, and can choose the wrong order."], "caution": "Some of these results are doubtful; see the notes after them.", "values": {"sites": {"Y1": {"Vzz_1e21_V_per_m2": 5.74, "asymmetry": 0.0}, "Y2": {"Vzz_1e21_V_per_m2": 1.5, "asymmetry": 0.0}, "Mn": {"Vzz_1e21_V_per_m2": -2.55, "asymmetry": 0.0, "Vzz_axis": "along c", "isotope": "55Mn", "quadrupole_coupling_size_MHz": 20.3, "highest_NQR_line_MHz": 6.1}, "Fe1": {"Vzz_1e21_V_per_m2": -6.03, "asymmetry": 0.0}, "Fe2": {"Vzz_1e21_V_per_m2": -7.58, "asymmetry": 0.08}}}, "structure": {"cell": {"a": 5.223, "c": 24.939}, "sites": [["Y", "3a", 0, 0, 0], ["Y", "6c", 0, 0, 0.1418], ["Mn", "6c", 0, 0, 0.3327], ["Fe", "3b", 0, 0, 0.5], ["Fe", "18h", 0.1655, 0.8345, 0.4169]], "relaxed_in": "r²SCAN", "starting_structure": "a calculated one from the Alexandria database"}, "ground_state": {"method": "r²SCAN", "program": "dft", "energy_above_hull_meV_per_atom": 82, "magnetic_order": "ferromagnetic"}, "notes_on_the_results": {"notes": ["By Löwdin's projections, Mn's d orbitals hold 5.72 electrons, and dxy + dx²−y² − (dxz + dyz)/2 − dz² is +0.01, with z along the axis of Vzz. These counts move charge from anions to cations, so they compare only between sites with like neighbours, and to about 0.03 electron. A positive imbalance makes Vzz more positive, but uneven p orbitals, which aren't counted, often outweigh it.", "At Y1, Y2, Fe1 and Fe2, a coarser mesh of k-points may change the gradient by up to a quarter, or by 0.04 × 10²¹ V/m² where it is small."]}, "run_times": {"this_property": ["r²SCAN single point with electric field gradients, 2 runs (12 atoms, spin-polarised): 26 s (500 k-points) and 71 s (1,323 k-points) on 16 vCPUs (AMD EPYC).", "r²SCAN single point (12 atoms, 512 k-points, spin-polarised): 39 s on 16 vCPUs (AMD EPYC).", "Together these used 36 vCPU-minutes."]}}